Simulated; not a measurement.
{"formula": "LaOSe", "space_group": "Cmce", "property": "spin–orbit splittings at the band edges", "method": {"name": "r²SCAN with spin–orbit coupling", "program": "dft", "known_error": "In our tests on 11 semiconductors with no atom heavier than tellurium, r²SCAN's split-off energies were typically 5% under the measured ones (in Carrier and Wei, arXiv:cond-mat/0403409), while its gaps are usually too narrow, and its spin splittings have had only one test against measurement (Sakano et al., arXiv:1205.3005)."}, "notes": ["The bands, and so the gap, were made self-consistent with spin–orbit coupling, with no atom moved.", "The crystal has an inversion, which with time reversal keeps every level twofold, so no band's spins are split.", "Coordinates of k are in the reciprocal axes of the conventional cell."], "values": {"r²SCAN_gap_without_the_coupling_eV": 0.92, "r²SCAN_gap_with_the_coupling_eV": 0.91, "valence_top_at": "zone-boundary point k = (1, 0, 0)", "conduction_bottom_at": "near k = (0.99, 0.26, 0.27)", "valence_spin_splitting_meV": 0, "valence_spin_splitting_coefficient_α_eV_Å": 0, "conduction_spin_splitting_meV": 0, "conduction_spin_splitting_coefficient_α_eV_Å": 0}, "structure": {"cell": {"a": 13.621, "b": 6.086, "c": 6.082}, "sites": [["La", "8d", 0.1666, 0, 0], ["O", "8e", 0.25, 0.2432, 0.25], ["Se", "8f", 0, 0.1385, 0.6392]], "relaxed_in": "r²SCAN", "starting_structure": "a calculated one, made by putting other elements into a structure from the Materials Project or the Crystallography Open Database and relaxing it with the learned potential PET-OMat"}, "ground_state": {"method": "r²SCAN", "program": "dft", "energy_above_hull_meV_per_atom": 29, "magnetic_order": "none"}, "notes_on_the_results": {"notes": ["Without the coupling, neither edge is a threefold level that lies clear of the other bands, so no split-off energy is given.", "The remaining notes are on the crystal's structure and ground state.", "At its size, the gap in r²SCAN is typically 20 to 40% too narrow, by our tests, and can be under half the real one."]}, "run_times": {"this_property": ["r²SCAN+SOC single point with band energies (12 atoms, 64 k-points, with a search for the band edges over many further k-points): 80 s on 16 vCPUs (AMD EPYC)."]}}